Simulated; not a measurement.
{"formula": "Ba4PbTi3O12", "space_group": "Im-3m", "property": "relaxed structure and formation energy", "method": {"name": "r²SCAN", "program": "our DFT code", "known_error": "On oxides and halides in our tests, it missed measured formation enthalpies by 0.07 eV per atom and volumes by 1% on average. Its competing phases and elements may have used any of our builds. Put on one zero, their energies agreed within 0.13 meV per atom in nine of ten, but about one magnetic run in fifty ended in another state."}, "notes": ["A learned potential took the relaxation's first steps, and DFT finished it. No distortion of lower symmetry was looked for, except any that an order of spins or orbitals brings, so the crystal may be unstable against one.", "The values with spin–orbit coupling rest on a further run, with no atom moved. All the others leave it out. In our tests on six compounds, our DFT code and VASP differed by 0.01 eV per atom on average in the coupling's effect on the formation energy.", "The hull is built from a list of measured and predicted phases of these elements, in the same method. Most of those were relaxed by a learned potential and then loosely by DFT, which in a few left the potential's cell as it was.", "In our tests the cohesive energies of 22 transition metals missed by 0.4 eV per atom on average, and a compound carries its elements' errors in proportion.", "Without spin–orbit coupling, which lowers free atoms of Tl, Pb, Bi and Po, the cohesive energy is too high.", "A label such as O1 counts that element's sites, in the structure's order.", "The formation energy is relative to bcc Ba, fcc Pb, ω-Ti (lower in r²SCAN than its usual form) and O₂ molecules.", "Our list of phases has no other structure of this formula, so none was compared.", "The gap in r²SCAN is typically 20 to 30% too narrow, by our tests."], "caution": "Some of these results are doubtful; see the notes after them.", "structure": {"cell": {"a": 8.13}, "sites": [["Ba", "8c", 0.25, 0.25, 0.25], ["Pb", "2a", 0, 0, 0], ["Ti", "6b", 0, 0.5, 0.5], ["O", "12d", 0.25, 0, 0.5], ["O", "12e", 0.2628, 0, 0]], "relaxed_in": "r²SCAN", "before_relaxation": {"source": "a calculated one from the Alexandria database", "space_group": "Im-3m", "cell": {"a": 8.221}, "sites": [["Ba", "8c", 0.25, 0.25, 0.25], ["Pb", "2a", 0, 0, 0], ["Ti", "6b", 0, 0.5, 0.5], ["O", "12d", 0.25, 0, 0.5], ["O", "12e", 0.2632, 0, 0]]}}, "values": {"formation_energy_eV_per_atom": -3.015, "energy_above_hull_meV_per_atom": 20, "cohesive_energy_eV_per_atom": 5.97, "band_gap_eV": 1.96, "density_g_per_cm3": 6.75, "volume_Å3_per_atom": 13.43, "magnetic_order": "none", "formation_energy_with_spin_orbit_eV_per_atom": -3.003, "band_gap_with_spin_orbit_eV": 1.98, "dimensions_of_bonding": 3, "is_polar": false, "nearest_neighbours_Å": {"Ti–O": 1.93, "Pb–O": 2.14, "Ba–O": 2.87}, "neighbours": {"Ba": "12 O (6 at 2.87 and 6 at 2.88 Å) [BaO₁₂ cuboctahedron]", "Pb": "6 O at 2.14 Å [PbO₆ octahedron]", "Ti": "6 O (2 at 1.93 and 4 at 2.03 Å) [TiO₆ octahedron]", "O1": "2 Ti at 2.03 Å (180° apart) and 4 Ba at 2.87 Å", "O2": "1 Ti at 1.93 Å, 1 Pb at 2.14 Å (Ti–O–Pb 180°) and 4 Ba at 2.88 Å"}, "shortest_distances_of_other_pairs_Å": {"Ba–Pb": 3.52, "Ba–Ti": 3.52}, "lowest_mixture_of_other_formulas": [{"formula": "BaTiO3", "space_group": "R3m", "share_of_atoms": 0.75, "formation_energy_eV_per_atom": -3.408, "structure_is_from": "the Materials Project"}, {"formula": "BaPbO3", "space_group": "Imma", "share_of_atoms": 0.25, "formation_energy_eV_per_atom": -1.915, "structure_is_from": "the Materials Project"}], "energy_above_that_mixture_meV_per_atom": 20}, "notes_on_the_results": {"notes": ["Through its 12 O, Ba shares faces with 6 Ba, 2 Pb and 6 Ti, and corners with 12 Ba. Through its 6 O, Pb shares faces with 8 Ba, and corners with 6 Ti. Through its 6 O, Ti shares faces with 8 Ba, and corners with 2 Pb and 4 Ti (Ti–O–Ti 180°).", "No moments survive from a start with parallel spins.", "Whether the band gap is direct is left open, since the calculated cell is nearly 4 copies of a smaller one, whose bands it folds together."]}, "run_times": {"relaxation_and_ground_state": ["The learned potential PET-MAD, first guess at the structure, which DFT may not use (20 atoms): 12 s on 4 vCPUs (Intel Xeon).", "Our DFT code, r²SCAN single point, 3 runs (20 atoms): from 8 s (3×3×3 k-mesh) to 15 s (6×6×6 k-mesh) on 4 vCPUs (Intel Xeon), summing to 35 s.", "Our DFT code, r²SCAN relaxation (20 atoms, 32 k-points, 5 steps): 16 s on 4 vCPUs (Intel Xeon).", "Our DFT code, r²SCAN single point with band energies, 2 runs (20 atoms, 32 k-points): 12 s (bands at 4 k-points) and 20 s (bands at 19 k-points) on 4 vCPUs (Intel Xeon).", "Our DFT code, r²SCAN+SOC single point with band energies (20 atoms, 3×3×3 k-mesh, bands at 5 k-points): 6 s on 16 vCPUs (Intel Xeon).", "Together these used 7.9 vCPU-minutes."]}}